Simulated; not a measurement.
{"property": "core-level binding energies and their shifts (XPS)", "surface": "bare monoclinic HfO₂(001)", "species": "AsH3 (arsine), adsorbed whole. Its As is bonded to 1 Hf of the surface.", "structure_from": "r²SCAN+rVV10 in our DFT code relaxed it, after a search with a learned potential. It's the lowest structure found in which the adsorbate stays whole, and its reactions, which may lead lower, weren't searched for. In that functional it lies at -0.82 eV from the clean slab and the free adsorbate.", "series": ["Core levels after adsorption of the hydrides of Ge, As, Se and Br on bare monoclinic HfO₂(001), changing the element", "Core levels after adsorption of the hydrides of group 15 on bare monoclinic HfO₂(001), changing the element", "Core levels after adsorption of AsH3 on monoclinic HfO₂(001), changing how the surface is ended"], "slab": "The slab was cut from the bulk crystal, with 4 trilayers, of which the lowest is held. Its back is bare and relaxed. Here its cell has 64 O, 32 Hf, As and 3 H in all, on 1.06 nm², which makes 0.95 of the added species per nm². The clean face is metastable, as a rearranged form of a slab of 96 atoms lies about 0.4 eV lower in r²SCAN+rVV10.", "definition": "A binding energy is the energy that takes one electron out of that atom's core shell, with the other electrons relaxed and the nuclei held, as in the main line of an X-ray photoelectron spectrum (XPS). It counts from the clean face's vacuum level, with the substrate's own lines held where they are on the clean face, as spectra are aligned in practice. A measured spectrum counts from the sample's Fermi level, and so lies several eV lower, so it's the distances between the lines here, the substrate's included, that compare with one. A shift is this line less the other, so that a positive one is a higher binding energy. Its initial-state part is the change in the depth of the shell's Kohn–Sham level without a hole, and its final-state part is the rest, which is negative where the hole is better screened. Satellites, multiplets and vibrations are left out.", "method": "Plane-wave PAW DFT in VASP 6.6.1, in r²SCAN, HSE06 and PBEsol, all on that one structure, with a cutoff of 450 eV, real-space projectors, Gaussian smearing of 0.05 eV, the Γ point, and the Coulomb kernel cut off across the vacuum. The PAW files are O, Hf_sv_GW, As_GW and H. Each energy is the difference of two self-consistent total energies, with and without the hole (ΔSCF). The hole is spherical and has no spin, and the rest of the core is frozen. The runs have no spin. The electron leaves the slab. Our own classical correction turns the thin slab, with a hole in every cell, into a thick solid with one hole. It treats the hole as a charge in a layered dielectric (after Komsa and Pasquarello, Phys. Rev. Lett. 110, 095505, 2013), whose permittivity is the slab's own answer to a field in r²SCAN. With a hole the bands' fillings are held, with few or no empty bands, so VASP's warnings of too few bands and of their order are expected. The energy is minimised until a step gains under 3 meV, or for at most 16 steps (twice, if those still gain over 30), in PBEsol from the ground state's orbitals, and then in each other functional from the last one's. That aims at the state which grows out of the ground state, though where the hole pulls an empty level down, electrons can drift into it. Charges are Bader's, from critic2, and count the hole's own. They're only a rough guide to a shift, since a hole makes its atom's basin swell, and the border between two atoms of one element moves easily. So a species' gain of Bader electrons overstates what the hole draws from the slab, most of all where its atom is bonded to the surface. A bond here is a distance within about 0.4 Å of the sum of two covalent radii.", "scale": "The calculation gives only differences, so each functional is made to match one measured line of each element, which no shift depends on: As 3d5/2 at 41.7 eV from the Fermi level in arsenic (as given by the X-Ray Data Booklet), with HSE06 made to match r²SCAN on AsH3 gas instead; Hf 4f7/2 at 14.2 eV from the Fermi level in hafnium (as given by the X-Ray Data Booklet), with HSE06 made to match r²SCAN on HfCl4 gas instead; O 1s at 539.9 eV in H2O gas (as given by Ozaki et al., 2016). ", "known_errors": "Our lab check was on OH, water and small molecules on oxides, half of them on TiO₂. r²SCAN missed 14 measured shifts between two lines of one element in one sample by 0.30 eV on average, or 11% of their mean size (HSE06 by 0.31 eV and PBEsol by 0.29 eV), and by 1.1 at most, and had the right sign in 14 of the 14 of 0.2 eV or more. It missed 4 distances between lines of unlike elements by 0.34 eV on average, or 0.16% (HSE06 by 0.26 eV and PBEsol by 0.53 eV), and by 0.5 at most. That met our own marks. It had no case like this one, with such a species on this sort of substrate, so these values' errors may be larger. A transition metal's own line in a compound is less sure: r²SCAN missed 6 measured shifts of Ti, Cr, Fe and Co between gases by 0.45 eV on average, or 18% (HSE06 by 0.30 eV). The scale of As and Hf is set in a metallic crystal, and carries over to other materials less well. On such scales r²SCAN's binding energies of gases were off from measurements by -0.1 to +0.1 eV for Sn, -1.2 to -0.3 eV for Ti, -1.1 to -0.3 eV for Cr, +0.3 to +0.4 eV for Fe and +0.2 to +0.9 eV for Co (at most 0.3%), and no other element was tested. A distance between such a line and another element's has that error too, and shifts between like compounds should be surer. On the molecules by which we chose the PAW files, r²SCAN's shifts differed on average from those of all-electron PySCF, whose whole core relaxes, by 0.07 eV for As (3%; 3 molecules; 0.03 eV in the final-state part alone), 0.04 eV for Hf (2%; 3 molecules; 0.25 eV in the final-state part alone) and 0.03 eV for O (2%; 8 molecules; 0.05 eV in the final-state part alone). In tests on a few insulators and semiconductors, a line moved by 0.03 eV on average and 0.16 at most with the holes twice as far apart, at the same coverage (21 holes, in PBEsol); by 0.03 eV on average and 0.10 at most with a thicker slab (9 holes, in PBEsol); by 0.01 eV on average and 0.08 at most with a finer k-mesh (15 holes, in PBEsol); by 0.03 eV on average and 0.13 at most with a cutoff of 600 eV and exact projectors (9 holes, in r²SCAN). Between our thin slabs of one compound, the distance of the substrate's own lines from each other varies by up to about 0.4 eV (0.7 in SrTiO₃). No shift of a surface species from a free molecule was checked against measurements, and such a one also has the error of the face's vacuum level. The lines are for this coverage, and include the field of the species in the other cells. In three PBEsol tests outside metals, a quarter of the coverage moved a line by 0.14 to 0.37 eV, or 14 to 27% of the species' change to the vacuum level. A line also depends on its structure: bonds 0.02 Å shorter moved one molecule's Hf 4f by 0.22 eV.", "substrate": {"about": "Its own lines are of a hole on one atom near the clean slab's middle, which is only 5 Å under its outermost atoms, moved by their initial-state shifts to the mean of that element's atoms there.", "binding_energy_eV": {"Hf 4f7/2": {"r²SCAN": 22.11, "HSE06": 22.1, "PBEsol": 21.76}, "O 1s": {"r²SCAN": 536.05, "HSE06": 536.04, "PBEsol": 536.18}}, "standard_deviation_of_those_atoms'_levels_in_r²SCAN_eV": {"Hf": 0.02, "O": 0.19}, "electronic_permittivity_in_the_slab's_middle_in_r²SCAN": 4.2, "change_of_the_vacuum_level_from_the_clean_face's_in_r²SCAN_eV": -0.62}, "lines": [{"line": "As 3d5/2", "atom": "As1", "which_is": "As in AsH3, bonded to 3 H, and to Hf of the surface", "atoms_like_it_with_itself": 1, "bond_lengths_ang": {"H": [1.5, 1.5, 1.51], "surface Hf": [2.95]}, "height_over_the_clean_face's_outermost_heavy_atom_ang": 1.7, "binding_energy_eV": {"r²SCAN": 48.78, "HSE06": 48.85, "PBEsol": 48.65}, "shifts": [{"from": "free AsH3's As bonded to 3 H", "eV": {"r²SCAN": -0.17, "HSE06": -0.1, "PBEsol": -0.25}, "initial-state_part_in_r²SCAN_eV": 1.5, "final-state_part_in_r²SCAN_eV": -1.67}], "in_r²SCAN": {"bader_charge_without_and_with_the_hole_e": [0.68, 0.5], "species'_gain_of_bader_electrons_with_the_hole": 0.23, "correction_for_the_hole's_images_already_included_eV": 3.34}}, {"line": "Hf 4f7/2", "atom": "Hf2", "which_is": "surface Hf bonded to 5 O, and to As of the species", "atoms_like_it_with_itself": 1, "bond_lengths_ang": {"O": [1.97, 2.01, 2.06, 2.12, 2.29], "species As": [2.95]}, "height_over_the_clean_face's_outermost_heavy_atom_ang": -0.9, "binding_energy_eV": {"r²SCAN": 22.08, "HSE06": 22.06, "PBEsol": 21.73}, "shifts": [{"from": "the substrate's own line", "eV": {"r²SCAN": -0.04, "HSE06": -0.04, "PBEsol": -0.03}, "initial-state_part_in_r²SCAN_eV": -0.11, "final-state_part_in_r²SCAN_eV": 0.07}], "in_r²SCAN": {"bader_charge_without_and_with_the_hole_e": [2.55, 2.65], "correction_for_the_hole's_images_already_included_eV": 2.93}}], "agreement_of_the_functionals": {"shifts_whose_sign_they_agree_on": 0, "shifts_whose_sign_they_disagree_on": 0, "other_shifts_within_0.1_eV_of_zero_in_one_or_more": 2, "their_mean_span": "0.08 eV, or 81% of the shifts' mean size"}, "clean_face's_top_atoms'_binding_energies_in_r²SCAN_eV": ["Hf bonded to 5 O, 0.9 Å deep: 22.14", "Hf bonded to 6 O, 1.1 Å deep: 21.97"], "structure": {"about": "In Å, with z along the outward normal. The atoms with lines are numbered, and the rest of the species and the slab's nearest atoms follow.", "cell_ang": [[10.179, 0.0, 0.0], [0.0, 10.368, 0.0], [0.0, 0.0, 23.0]], "atoms": ["As1 0.00 0.00 0.00", "Hf2 0.70 1.36 -2.52", "H 0.85 -1.12 0.52", "H 0.39 1.04 1.02", "H -1.30 -0.38 0.64", "O 1.95 2.68 -3.30", "O -0.52 2.72 -1.66", "O -0.09 -0.15 -3.67", "O 2.35 0.15 -1.98", "O -0.42 2.37 -4.24", "O -0.54 -2.54 -1.65", "O -2.89 0.13 -1.93", "Hf 1.05 3.51 -5.12", "Hf -1.67 -1.22 -2.76", "O 2.67 -0.48 -4.68", "Hf -1.68 3.95 -2.77", "Hf -1.21 0.92 -5.49"]}, "run_times": ["the ground state of a slab in VASP, in PBEsol and then r²SCAN and then HSE06, with its answer to a field (100 atoms): 1,729 s on 16 vCPUs (AMD EPYC).", "a core hole of a slab in VASP, in PBEsol and then r²SCAN and then HSE06, 2 runs (100 atoms): 1,309 to 2,122 s each on 16 vCPUs (AMD EPYC, Intel Xeon)."]}